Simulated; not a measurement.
{"series": "WBr4* → WBr3* + Br*, on the clean faces of conductors", "what_changes": "the face", "about": "These values are gathered from the members' own records, and the series may have further members that aren't given here. A pair of members is compared in the methods that have both. The methods disagree on it if two put it in opposite orders, each by more than any stated margin, and it's otherwise too close to tell if one is within that margin. Signs are counted likewise. A percentage is null where the mean size is within the margin. Agreement between methods doesn't show that they're right.", "quantities": [{"quantity": "the barrier, as the rise from the reactants to the highest of them, the top and the products, in eV", "methods_and_checks": ["Plane-wave PAW DFT. rev-vdW-DF2 made the structures and vibrations, from starts that learned potentials proposed, and r²SCAN+rVV10, optB88-vdW and RPBE are single points on those structures. optB88-vdW is close kin to rev-vdW-DF2, so their agreement shows little, and RPBE has no dispersion, so it binds large fragments too weakly. A star marks what is adsorbed. Each fragment is alone in its cell on a clean face, where a film that grows is crowded and rough. Energies are electronic, with no zero-point energy unless they say so. Against 15 barriers of small molecules on Ru, Rh, Ir and NiAl, derived from measurements (three are those of functionals that match molecular beams, one of them RPBE), the mean absolute error was 0.41 eV (46% of the mean size) in rev-vdW-DF2, 0.50 (55%) in r²SCAN+rVV10, 0.35 (39%) in optB88-vdW and 0.16 (18%) in RPBE. On average rev-vdW-DF2 put the 7 from the gas 0.56 eV (77%) too low, the 5 splittings on the surface 0.29 eV (31%) too low and the 3 recombinations 0.28 eV (22%) too high. In rev-vdW-DF2, 29 differences between them of over 0.2 eV (0.87 on average) were 58% off, and 86% had the right sign. So rev-vdW-DF2 missed our pass mark (0.2 eV and 25%, with differences under 50% off and 85% right in sign). RPBE met it. Trends between faces are barely tested. No measured case had a halogen, a precursor or a large ligand, or was on Mo or a silicide. In all 26 whole reactions that were checked against tabulated enthalpies (of metal halides, carbonyls and RuO₄), all four methods put the way from the gaseous precursor to the film too far uphill, by a mean 1.6 to 1.9 eV a molecule (47% to 57% of the mean size). Their spread doesn't show this error, and how it's shared among the steps is unknown."], "members": [{"member": "W(110)", "rev-vdW-DF2": 0.15, "r²SCAN+rVV10": 0.18, "optB88-vdW": 0.14, "RPBE": 0.13}, {"member": "tetragonal WSi₂(112)", "note": "The saddle's mode hardly changes the reacting W–Br distance, so it's mainly another motion, such as a turn, a slide or an approach to the slab. Further bonds part past its top. WBr4* moves distant atoms of the slab by up to 0.45 Å, so its energy may include a change of the face itself. On a rigid slab the saddle has no imaginary mode, so its lowest one is left out of the rates.", "rev-vdW-DF2": 0.04, "r²SCAN+rVV10": 0.0, "optB88-vdW": 0.04, "RPBE": 0.05}], "agreement": {"margin": 0.05, "all methods but RPBE": {"on_each_member's_sign": {"agree": 1, "disagree": 0, "too_close_to_tell": 1}, "on_each_pair's_order": {"agree": 1, "disagree": 0}}, "all methods": {"on_each_member's_sign": {"agree": 1, "disagree": 0, "too_close_to_tell": 1}, "on_each_pair's_order": {"agree": 1, "disagree": 0}}, "r²SCAN+rVV10 against rev-vdW-DF2": {"on_each_member's_sign": {"agree": 1, "disagree": 0, "too_close_to_tell": 1}, "on_each_pair's_order": {"agree": 1, "disagree": 0}, "mean_difference": -0.005, "mean_absolute_difference_as_percent_of_the_mean_size": 36.8, "mean_absolute_difference_in_changes_between_members_as_percent_of_their_mean_size": 63.6}, "optB88-vdW against rev-vdW-DF2": {"on_each_member's_sign": {"agree": 1, "disagree": 0, "too_close_to_tell": 1}, "on_each_pair's_order": {"agree": 1, "disagree": 0}, "mean_difference": -0.005, "mean_absolute_difference_as_percent_of_the_mean_size": 5.3, "mean_absolute_difference_in_changes_between_members_as_percent_of_their_mean_size": 9.1}, "RPBE against rev-vdW-DF2": {"on_each_member's_sign": {"agree": 1, "disagree": 0, "too_close_to_tell": 1}, "on_each_pair's_order": {"agree": 1, "disagree": 0}, "mean_difference": -0.005, "mean_absolute_difference_as_percent_of_the_mean_size": 15.8, "mean_absolute_difference_in_changes_between_members_as_percent_of_their_mean_size": 27.3}}}]}